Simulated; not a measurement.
{"formula": "TeO2", "space_group": "P4_12_12", "property": "vacancy", "of": {"defect": "O vacancy", "charge": 0}, "method": {"name": "r²SCAN supercell, relaxed in a fixed cell", "program": "dft", "known_error": "In 25 pure metals the vacancy's energy was 0.3 eV from the measured one on average and up to 1.1 eV off, and O's in twelve oxides 0.8 eV and up to 1.9; no alloy or metallic compound was checked, and of magnetic compounds only two oxides, whose O vacancies were 0.3 and 0.9 eV too high."}, "notes": ["It is in a supercell of 72 atoms that repeats every 10.3 Å.", "In the compound the chemical potential of O is at most its element's, and wherever it is lower, the vacancy costs less by as much.", "Only the neutral defect was calculated, though in a crystal with a gap a charged one may cost less.", "The values leave out spin–orbit coupling.", "The remaining notes are on the crystal's structure and ground state.", "The gap in r²SCAN is typically 20 to 30% too narrow, by our tests."], "structure": {"cell": {"a": 4.845, "c": 7.704}, "sites": [["Te", "4a", 0.0299, 0.0299, 0], ["O", "8b", 0.1389, 0.262, 0.184]], "relaxed_in": "r²SCAN", "starting_structure": "a calculated one from the Materials Project"}, "values": {"formation_energy_with_its_atom_put_in_its_element_eV": 2.66, "the_same_with_no_atom_moved_eV": 3.07, "element_as": "O₂ molecules", "change_of_net_moment_muB": 0.0}, "ground_state": {"method": "r²SCAN", "program": "dft", "energy_above_hull_meV_per_atom": 0, "magnetic_order": "none"}, "notes_on_the_results": {"notes": ["A magnetic order or a slight distortion makes its O atoms unlike, and this is the cheapest that was calculated.", "Relaxing moves the nearest atoms: 2 Te by between 0.22 Å inwards and 0.02 Å outwards.", "The crystal's gap in r²SCAN is 3.43 eV, and the vacancy leaves 2.0 electrons in it, about 1.2 eV above the valence band.", "A learned potential (PET-OMat) gave DFT its first guesses, and found no other low minimum by pushing the atoms around this vacancy. Also relaxed: another O, 0.02 eV higher (its largest move is Te's 0.24 Å and its highest filled level lies about 1.1 eV above the valence band).", "The remaining notes are on the crystal's structure and ground state.", "The crystal's relaxation began in space group P2_12_12_1 with 12 atoms in the primitive cell, and ended within 0.03 Å of the higher symmetry of space group P4_12_12."]}, "run_times": {"this_property": ["The learned potential PET-OMat, relaxations of a supercell with a vacancy (71 atoms, 2 defect positions): 91 s on 16 vCPUs (Intel Xeon).", "r²SCAN relaxation in a fixed cell, 3 runs (9 k-points): from 43 s (72 atoms, 6 steps) to 3.8 min (71 atoms, 8 steps) on 16 vCPUs (AMD EPYC), summing to 5.5 min.", "r²SCAN single point, 8 runs (71 atoms): from 22 s (9 k-points) to 54 s (9 k-points, spin-polarised) on 16 vCPUs (AMD EPYC), summing to 5.7 min.", "r²SCAN single point, 2 runs (12 atoms): 6 s (54 k-points) and 14 s (108 k-points) on 4 vCPUs (AMD EPYC).", "Together these used 3.4 vCPU-hours.", "Its runs, timed or not, include those on the perfect crystal, but not any shared ones behind its element's energy."]}}